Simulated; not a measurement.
{"formula": "RbBa2PaO5", "space_group": "Immm", "property": "refractive index and optical absorption", "method": {"name": "r²SCAN by independent particles, moved to HSE06's gap, without excitons, local fields, phonons or spin–orbit coupling", "program": "dft", "known_error": "In our tests on 54 crystals with direct gaps over 1.2 eV, it missed the refractive index measured below the gap by 3% on average, while Abbe numbers were about a quarter too high, and absorption near the edge was often only half the measured."}, "notes": ["If p, d or f levels of Pa form a band edge, spin–orbit coupling mixes them, which can brighten a weak or forbidden transition, though not one that parity forbids, and can shrink the spread between polarisations. r²SCAN misplaces the f levels of Pa, so the transitions from or to them are unreliable.", "The onsets share the error of HSE06's gap. In our three tests on gaps that end in an empty f level, HSE06 without spin–orbit coupling lay 0 to 1.1 eV above the measured optical gap.", "Coordinates of k are in the reciprocal axes of the conventional cell.", "The remaining notes are on the crystal's structure and ground state.", "Few compounds of Pa have been made, so a missing competing phase is likelier than usual.", "Where empty 5f levels set the gap, that in r²SCAN can be far narrower than a hybrid functional's, and we haven't tested it against measurement.", "With spin–orbit coupling a gap in r²SCAN is usually too narrow, so it needn't be nearer the real one than the gap without."], "caution": "Some of these results are doubtful; see the notes after them.", "values": {"refractive_index_at_long_wavelengths": 1.86, "electronic_permittivity": 3.46, "refractive_index_at_589_nm": 1.89, "refractive_index_at_589_nm_by_polarisation": {"along a": 1.87, "along b": 1.87, "along c": 1.94}, "birefringence_at_long_wavelengths": 0.063, "birefringence_at_589_nm": 0.067, "abbe_number": 37, "onset_of_direct_absorption_at_1_per_μm_eV": 5.13, "onset_above_band_gap_eV": 0.66, "onset_of_direct_absorption_at_10_per_μm_eV": 5.77, "direct_absorption_at_589_nm_per_μm": 0, "efficiency_of_an_ideal_solar_cell_0.5_μm_thick_by_direct_absorption_percent": 0.0}, "structure": {"cell": {"a": 4.432, "b": 6.614, "c": 12.456}, "sites": [["Rb", "2a", 0, 0, 0], ["Ba", "4j", 0.5, 0, 0.2739], ["Pa", "2c", 0.5, 0.5, 0], ["O", "2d", 0.5, 0, 0.5], ["O", "8l", 0, 0.2173, 0.3689]], "relaxed_in": "r²SCAN", "starting_structure": "a calculated one from the Alexandria database"}, "ground_state": {"method": "r²SCAN", "program": "dft", "energy_above_hull_meV_per_atom": 11, "magnetic_order": "none"}, "notes_on_the_results": {"notes": ["Every transition is moved up by 1.22 eV, which makes the least direct gap 4.69 eV, as in HSE06. The band gap in HSE06 is 4.47 eV, and without phonons nothing is absorbed between the two.", "The transition across r²SCAN's least direct gap, at a point near k = (0.23, 0, 1), is forbidden or nearly so: its Kane energy 2|p|²/m is under 0.01 eV. The first transition at that point whose mean Kane energy is 1 eV or more lies 2.26 eV higher.", "Direct absorption that is under 1 per μm, but can still matter in a thick piece, begins at the least direct gap of 4.69 eV.", "Some polarisation reaches 1 per μm at 5.02 eV, and at 5.37 eV all of them do, a spread of 0.35 eV. By axis, it is first reached at 5.27 eV along a, 5.13 eV along b and 5.02 eV along c. In between, the strongest absorption falls back to 1.2 per μm, at 5.15 eV.", "Up to 12 eV, the mean ε₂, smoothed by 0.1 eV, has peaks of 3.9 at 7.1 eV, 5.2 at 8.4 eV and 5.2 at 9.0 eV.", "Spin–orbit coupling, which is left out, narrows the least direct gap by 0.24 eV, and may move the onsets by as much."]}, "run_times": {"this_property": ["HSE06 single point with band energies (9 atoms, 36 k-points, bands at 5 k-points): 44 s on 16 vCPUs (AMD EPYC).", "r²SCAN single point with independent-particle optics (9 atoms, 120 k-points, 60-point k-mesh for the optics, 94 bands, k·p interpolation between the k-points): 50 s on 4 vCPUs (AMD EPYC).", "r²SCAN single point with independent-particle optics (9 atoms, 120 k-points, 1 k-point for the optics, 39 empty bands): 16 s on 4 vCPUs (AMD EPYC).", "Together these used 16 vCPU-minutes."]}}